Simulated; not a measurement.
{"formula": "Zn3CrN4", "space_group": "Pmn2_1", "property": "Pockels effect", "method": {"name": "r²SCAN perturbation theory for χ⁽²⁾, the Raman tensors, the Born charges and the vibrations at Γ, in a clamped cell at 0 K and at low optical frequency", "program": "The DFT code, with our own scripts for combining those by Veithen, Gonze and Ghosez's formula", "known_error": "In our tests on three crystals whose gaps in r²SCAN are under 1.5 eV, CdSe's r was 0.9 times the measured one, GaAs's 1.4 times, and CuCl's had the wrong sign."}, "notes": ["r is in Voigt's notation, with x, y and z along a, b and c. Symmetry gives the entries that aren't listed, and all change sign in the inverted crystal.", "Each largest value is over all polarisations of the light and directions of the field. The field's sense, which isn't given, is the one that makes r positive, and its parts' signs follow that.", "A field E changes the refractive index n by −n³rE/2.", "The remaining notes are on the crystal's structure and ground state.", "The gap in r²SCAN is typically 20 to 30% too narrow, by our tests."], "values": {"largest_r_pm_per_V": 2.06, "largest_n3r_pm_per_V": 50.1, "largest_n3r_over_the_permittivity_along_the_field_pm_per_V": 2.75, "of_the_largest_r": {"light_polarised": "along b", "field": "along c", "electrons_part_pm_per_V": 1.74, "ions_part_pm_per_V": 0.32, "clamped_permittivity_along_the_field": 18.5, "vibrations_that_give_most": [{"frequency_cm-1": 259, "part_pm_per_V": 0.42, "kinetic_energy": "40% on Cr, 36% on Zn and 24% on N"}, {"frequency_cm-1": 840, "part_pm_per_V": 0.2, "kinetic_energy": "100% on N"}, {"frequency_cm-1": 737, "part_pm_per_V": -0.15, "kinetic_energy": "72% on N and 28% on Cr"}]}, "of_the_largest_n3r_over_the_permittivity": {"light_polarised": "at θ = 65° from z and φ = 90° from x", "field": "at θ = 48° from z and φ = 90° from x", "refractive_index": 2.916, "r_pm_per_V": 1.86, "electrons_part_pm_per_V": 1.61, "ions_part_pm_per_V": 0.25, "clamped_permittivity_along_the_field": 16.7, "vibrations_that_give_most": [{"frequency_cm-1": 259, "part_pm_per_V": 0.26, "kinetic_energy": "40% on Cr, 36% on Zn and 24% on N"}, {"frequency_cm-1": 525, "part_pm_per_V": -0.19, "kinetic_energy": "93% on N"}]}, "r_pm_per_V": {"r23": -2.06, "r42": -1.49, "r13": -1.49, "r51": -1.41, "r33": 1.04}, "electrons_parts_pm_per_V": {"r23": -1.74, "r42": -1.6, "r13": -0.92, "r51": -0.88, "r33": 2.17}, "ions_parts_pm_per_V": {"r23": -0.32, "r42": 0.11, "r13": -0.57, "r51": -0.52, "r33": -1.13}, "refractive_indices_for_light_polarised": {"along a": 2.958, "along b": 2.895, "along c": 3.019}}, "structure": {"cell": {"a": 6.318, "b": 5.481, "c": 5.21}, "sites": [["Zn", "2a", 0, 0.1594, 0], ["Zn", "4b", 0.248, 0.3296, 0.4973], ["Cr", "2a", 0, 0.8273, 0.5013], ["N", "2a", 0, 0.1265, 0.6131], ["N", "2a", 0, 0.8252, 0.1707], ["N", "4b", 0.2284, 0.6779, 0.6124]], "relaxed_in": "r²SCAN", "starting_structure": "a calculated one from the Alexandria database"}, "ground_state": {"method": "r²SCAN", "program": "dft", "energy_above_hull_meV_per_atom": 0, "magnetic_order": "none"}, "notes_on_the_results": {"notes": ["The electrons' response keeps r²SCAN's own gap, which is about 1.4 eV on its k-mesh, though a mesh can miss the band edges. The cell is clamped, as above its acoustic resonances, so the part that a piezoelectric strain adds is left out.", "The product n³r is largest for about the same light and field as r."]}, "run_times": {"this_property": ["r²SCAN DFPT Raman tensors and χ⁽²⁾ with their ground state (16 atoms, 100 k-points, 294-point k-mesh for the density and further k-points of its own for the field's response): 3.3 min on 16 vCPUs (Intel Xeon).", "r²SCAN DFPT Γ-point phonons, permittivity and Born charges with their ground state (16 atoms, 96 k-points, further k-points of its own for the field's response): 89 s on 16 vCPUs (Intel Xeon).", "Together these used 77 vCPU-minutes."]}}